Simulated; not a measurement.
{"formula": "FeSb2S4", "space_group": "Pnma", "property": "relaxed structure and formation energy", "method": {"name": "r²SCAN", "program": "dft", "known_error": "On compounds other than oxides and halides in our tests, it missed measured formation enthalpies by 0.06 eV per atom and volumes by 1.6% on average. Its competing phases and elements may have used any of our builds. Put on one zero, their energies agreed within 0.13 meV per atom in nine of ten, but about one magnetic run in fifty ended in another state."}, "notes": ["A learned potential took the relaxation's first steps, and DFT finished it. No distortion of lower symmetry was looked for, except any that an order of spins or orbitals brings, so the crystal may be unstable against one.", "The values with spin–orbit coupling rest on a further run, with no atom moved and the spins started along c. All the others leave it out.", "The hull is built from a list of measured and predicted phases of these elements, in the same method. Most of those were relaxed by a learned potential and then loosely by DFT, which in a few left the potential's cell as it was.", "In our tests the cohesive energies of 22 transition metals missed by 0.4 eV per atom on average, and a compound carries its elements' errors in proportion.", "A label such as Sb1 counts that element's sites, in the structure's order.", "Its gap is called direct or indirect in the zone of the magnetic cell, which is twice as large as the crystal's primitive cell and folds its bands.", "r²SCAN can choose the wrong magnetic order, or give one to a crystal that really has none."], "caution": "Some of these results are doubtful; see the notes after them.", "structure": {"cell": {"a": 11.589, "b": 3.753, "c": 14.387}, "sites": [["Fe", "4c", 0.1818, 0.25, 0.1656], ["Sb", "4c", 0.0386, 0.25, 0.6183], ["Sb", "4c", 0.3576, 0.25, 0.4392], ["S", "4c", 0.0737, 0.25, 0.3077], ["S", "4c", 0.201, 0.25, 0.7257], ["S", "4c", 0.2711, 0.25, 0.0081], ["S", "4c", 0.4506, 0.25, 0.5951]], "relaxed_in": "r²SCAN", "before_relaxation": {"source": "a measured one from the Crystallography Open Database", "space_group": "Pnma", "cell": {"a": 11.401, "b": 3.758, "c": 14.148}, "sites": [["Fe", "4c", 0.1834, 0.25, 0.1652], ["Sb", "4c", 0.0388, 0.25, 0.6145], ["Sb", "4c", 0.3554, 0.25, 0.4371], ["S", "4c", 0.078, 0.25, 0.3158], ["S", "4c", 0.1955, 0.25, 0.7298], ["S", "4c", 0.2764, 0.25, 0.0055], ["S", "4c", 0.4506, 0.25, 0.5954]]}}, "values": {"formation_energy_eV_per_atom": -0.342, "energy_above_hull_meV_per_atom": 37, "cohesive_energy_eV_per_atom": 3.42, "band_gap_eV": 0.63, "gap_is_direct": false, "least_direct_gap_eV": 0.66, "density_g_per_cm3": 4.54, "volume_Å3_per_atom": 22.35, "magnetic_order": "antiferromagnetic", "kind_of_order_is_decided_in_this_method": true, "net_moment_μB_per_formula_unit": 0.0, "formation_energy_with_spin_orbit_eV_per_atom": -0.336, "band_gap_with_spin_orbit_eV": 0.62, "dimensions_of_bonding": 3, "is_polar": false, "nearest_neighbours_Å": {"Fe–S": 2.4, "Sb–S": 2.44}, "neighbours": {"Fe": "6 S at 2.40 to 2.63 Å [FeS₆ octahedron, angles 84 to 99°]", "Sb1": "5 S (1 at 2.44, 2 at 2.52 and 2 at 3.30 Å) [SbS₃ trigonal pyramid; 1 more S at 3.59 Å]", "Sb2": "5 S (1 at 2.49, 2 at 2.59 and 2 at 2.95 Å)", "S1": "1 Fe at 2.40 Å and 2 Sb at 2.52 Å", "S2": "1 Sb at 2.44 Å and 2 Fe at 2.47 Å", "S3": "1 Fe at 2.49 Å and 4 Sb (2 at 2.59 and 2 at 3.30 Å)", "S4": "3 Sb (1 at 2.49 and 2 at 2.95 Å) and 2 Fe at 2.63 Å"}, "shortest_distances_of_other_pairs_Å": {"Fe–Fe": 3.75, "Sb–Sb": 3.75, "Fe–Sb": 3.79}, "lowest_mixture_of_other_formulas": [{"formula": "Sb2S3", "space_group": "Pnma", "share_of_atoms": 0.655, "formation_energy_eV_per_atom": -0.304, "structure_is_from": "the Materials Project"}, {"formula": "Fe4S5", "space_group": "P4/n", "share_of_atoms": 0.321, "formation_energy_eV_per_atom": -0.563, "structure_is_from": "Alexandria"}, {"formula": "Sb", "share_of_atoms": 0.024}], "energy_above_that_mixture_meV_per_atom": 37}, "measured": ["Measured at an unlisted temperature: a = 11.401 Å, b = 3.758 Å and c = 14.148 Å (Lemoine et al., Acta Crystallographica C, 1991; COD 9011372). The relaxed volume is 3.2% larger. In the measured cell, the relaxed fractional coordinates put every atom within 0.13 Å of its measured place.", "The measured Debye temperature is 247 K, with any contribution of magnons neglected, by heat capacity below 6 K, on a polycrystal (Liu et al., arXiv:1804.07776, 2018).", "Measured: density 4.64 g/cm³ (berthierite).", "Measured: density 4.6 g/cm³ (berthierite).", "Measured: formation enthalpy -256.2 kJ/mol (298.15 K, critical compilation of equilibrium and calorimetric data).", "Measured: formation enthalpy -256.2 kJ/mol, or -0.3793 eV/atom (298.15 K, critical compilation of equilibrium and calorimetric data).", "Measured: volume 21.77 Å³/atom (diffraction)."], "notes_on_the_results": {"notes": ["Through its 6 S, Fe shares edges with 2 Fe and 5 Sb, and corners with 4 Sb. Through its 5 S, Sb1 shares edges with 2 Fe and 3 Sb, and corners with 2 Fe and 2 Sb (Sb–S–Sb 168°). Through its 5 S, Sb2 shares edges with 3 Fe and 5 Sb, and corners with 2 Fe and 2 Sb (Sb–S–Sb 168°).", "The strongest bonds, judged by their lengths, form a three-dimensional network, which would be layers without the Sb–S bonds of 2.95 Å or more.", "The formation energy is relative to ferromagnetic bcc Fe, rhombohedral Sb and orthorhombic S₈.", "Another structure of this formula, one built by analogy with a form of MnSb₂S₄, in space group C2/m, lies 5 meV per atom above the crystal, which counts as a tie, and its volume is about 7% larger.", "Without a U, the gap in r²SCAN of a compound with moments on an open d shell can be several times too narrow."]}, "run_times": {"relaxation_and_ground_state": ["The learned potential PET-OMat, first guess at the structure, which DFT may not use (28 atoms): 8 s on 4 vCPUs (Intel Xeon).", "r²SCAN single point, 2 runs (28 atoms): 12 s (32 k-points, light settings) and 42 s (20 k-points, spin-polarised) on 4 vCPUs (AMD EPYC).", "r²SCAN single point, 12 runs (spin-polarised): from 8 s (28 atoms, 40 k-points, light settings) to 27 s (28 atoms, 64 k-points) on 16 vCPUs (AMD EPYC), summing to 3.6 min.", "r²SCAN relaxation, 4 runs (spin-polarised): from 27 s (28 atoms, 72 k-points, 2 steps) to 58 s (28 atoms, 32 k-points, 10 steps) on 16 vCPUs (AMD EPYC), summing to 3.1 min.", "r²SCAN single point with band energies, 3 runs (56 atoms, spin-polarised): from 62 s (12 k-points, bands at 13 k-points) to 2.5 min (36 k-points, bands at 57 k-points) on 16 vCPUs (AMD EPYC), summing to 5.0 min.", "r²SCAN+SOC single point with band energies (56 atoms, 12 k-points, bands at 13 k-points): 32 min on 16 vCPUs (AMD EPYC).", "Together these used 12 vCPU-hours."]}}